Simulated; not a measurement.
{"formula": "Ca2Au3Ge2", "space_group": "C2/m", "property": "Mössbauer parameters", "of": {"nucleus": "197Au"}, "method": {"name": "r²SCAN", "program": "dft", "known_error": "Those of linear gold(I) were 11 to 38% too small, and those of square-planar gold(III) up to 1.9 mm/s off, most of all where the measured one is near zero."}, "notes": ["Spin–orbit coupling is left out, which can move the gradients at and beside Au. In our tests it moved some heavy elements' by next to nothing, and Bi's in Bi₂Se₃ by over half.", "The line was fitted to shifts from −1.47 to +2.45 mm/s, so one outside that range may be further off."], "values": {"sites": {"Au1": {"isomer_shift_mm_per_s": null, "quadrupole_splitting_mm_per_s": 2.5, "Vzz_1e21_V_per_m2": 23.5, "asymmetry": 0.12, "Vzz_axis": "at 77° to its shortest bond (to Ge)"}, "Au2": {"isomer_shift_mm_per_s": null, "quadrupole_splitting_mm_per_s": -1.16, "Vzz_1e21_V_per_m2": -10.9, "asymmetry": 0.21, "Vzz_axis": "at 71° to its shortest bond (to Ge)"}}}, "structure": {"cell": {"a": 10.629, "b": 4.235, "c": 7.149, "beta": 115.54}, "sites": [["Ca", "4i", 0.3634, 0, 0.2382], ["Au", "2a", 0, 0, 0], ["Au", "4i", 0.1118, 0, 0.4368], ["Ge", "4i", 0.3499, 0, 0.7879]], "relaxed_in": "r²SCAN", "starting_structure": "a calculated one from the Alexandria database"}, "ground_state": {"method": "r²SCAN", "program": "dft", "energy_above_hull_meV_per_atom": 116, "magnetic_order": "none"}, "notes_on_the_results": {"notes": ["The parameters are for atoms at rest. Velocities are for the γ ray of 77.3 keV. The splitting has the sign of eQVzz, for the ground level's tabulated quadrupole moment Q of +547 mb (Stone, IAEA, INDC(NDS)-0833, 2021). A site's number counts its element's sites in the structure's order.", "At Au1 the isomer shift comes out as +2.15 mm/s.", "At Au2 the isomer shift comes out as +3.04 mm/s.", "By Löwdin's projections in the DFT code, Au1's d orbitals hold 9.59 electrons, and dxy + dx²−y² − (dxz + dyz)/2 − dz² is −0.11, with z along the axis of Vzz; Au2's d orbitals hold 9.65 electrons, and dxy + dx²−y² − (dxz + dyz)/2 − dz² is −0.01, with z along the axis of Vzz. These counts move charge from anions to cations, so they compare only between sites with like neighbours, and to about 0.03 electron. A positive imbalance makes Vzz more positive, but uneven p orbitals, which aren't counted, often outweigh it.", "The isomer shift is against a source in Pt, from the density at the nucleus by a straight line that is fitted to the measured shifts of 12 sites. It misses those by nearly a fifth of their range, so the shift isn't given as a value."]}, "run_times": {"this_property": ["r²SCAN single point with electric field gradients (7 atoms, 2,800 k-points): 95 s on 16 vCPUs (Intel Xeon).", "r²SCAN single point with electric field gradients on a coarser k-mesh as a check (7 atoms, 1,323 k-points): 2.5 min on 4 vCPUs (Intel Xeon).", "r²SCAN single point (7 atoms, 672 k-points): 12 s on 16 vCPUs (AMD EPYC).", "Together these used 39 vCPU-minutes."]}}